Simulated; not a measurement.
{"fragment": "cod", "formula": "C8H12", "abbreviations": {"cod": "1,5-cyclooctadiene, C8H12"}, "face": "θ-CuAl₂(101)", "about": "Part of a network of reactions for the thermal atomic layer deposition of CuAl2 on itself. The slab was cut from the crystal at rev-vdW-DF2's lattice (a = 6.044, c = 4.870 Å), and is 6.3 Å thick, with its lowest 42% of atoms held and Al and Cu outermost. In rev-vdW-DF2 its surface energy is 20% above that of the lowest face that was tried, (001), at chemical potentials midway between those of the film's equilibria with its two neighbouring solids. In rev-vdW-DF2's tests of this slab with Cl, CO and an adatom, a finer k-mesh than the energies' moved an energy of adsorption by up to 0.03 eV (2.5%), a wider cell (where the site was the same) by 0.01 eV (1.1%), and more held layers by 0.11 eV (10.4%), where the percentages are of those energies' mean size. By rev-vdW-DF2's static energies this ending would take up more Al even at the film's Al-poor limit, so a lone fragment here binds to a face that would probably be partly covered. The film is taken to be this form of the crystal, though it may grow in another, or be amorphous.", "method": "Plane-wave PAW DFT. rev-vdW-DF2 made the structures and vibrations, from starts that learned potentials proposed, and r²SCAN+rVV10, optB88-vdW and RPBE are single points on those structures. optB88-vdW is close kin to rev-vdW-DF2, so their agreement shows little, and RPBE has no dispersion, so it binds large fragments too weakly. A star marks what is adsorbed. Each fragment is alone in its cell on a clean face, where a film that grows is crowded and rough. Energies are electronic, with no zero-point energy unless they say so. The slab is Al48Cu24, with its lowest 30 atoms held, in a cell of 1.41 nm² by 25 Å, with a dipole correction. Its k-mesh is 2×2 shifted for structures and 3×3 shifted for energies, which are extrapolated from a Gaussian smearing of 0.2 eV. Each energy had a search for lower electronic states. rev-vdW-DF2's also tested for a magnet, and the other methods have spin only where it found one. Free molecules and solids were relaxed in rev-vdW-DF2 too, in cells and meshes of their own, and each method has one cutoff for them and the slab. Atoms count as bonded within 1.22 times the sum of their covalent radii plus 0.1 Å, and hollows of different stacking aren't told apart. Wavenumbers are with the slab held still, so by the reduced mass the stretch of a bond to one of its atoms is too low, by up to about half where that atom is much the lighter.", "search": "The learned potential PET-MAD relaxed 112 starts, which were made by docking it at random sites. It then tried 96 changes to the lowest. Another learned potential relaxed 144 more starts. DFT relaxed 5 of the proposed structures.", "known_errors": ["Against 9 binding energies of H, O and small molecules on Ru, Rh and Ir, derived from measurements, the mean absolute error was 0.33 eV (29% of the mean size) in rev-vdW-DF2, 0.49 (43%) in r²SCAN+rVV10, 0.33 (29%) in optB88-vdW and 0.29 (25%) in RPBE. In rev-vdW-DF2, all of them were too strong. RPBE's error is mostly that of NH₃ and two alkanes, which it binds too weakly or not at all. In rev-vdW-DF2, 7 differences between them of over 0.2 eV (0.61 on average) were 25% off, and 100% had the right sign. So rev-vdW-DF2 missed our pass mark (0.2 eV and 25%, with differences under 50% off and 85% right in sign). Trends between faces are barely tested. No measured case had a halogen, a precursor or a large ligand, or was on Mo or a compound.", "A random 75 early fragments were searched again, about three times as hard and from another seed. In rev-vdW-DF2 that found a state over 0.1 eV lower (3% of a mean formation energy) in 6 of them, by at most 0.8 eV. The larger ones among them had had about 50 to 65 starts on PET-MAD, where later ones have 112."], "first_starts_that_became_something_else_on_PET-MAD": {"[CH]1[CH2][CH2][CH]2[CH][CH2][CH2][CH]12*": 1}, "adsorption_energy_eV": {"reaction": "cod(g) → cod*", "rev-vdW-DF2": -0.66, "r²SCAN+rVV10": -0.7, "optB88-vdW": -0.77, "RPBE": 0.27, "range": "1.04 eV, 173% of their mean size (0.11 eV without RPBE)", "signs": "differ, but only by RPBE's"}, "formation_energy_eV": {"reaction": "8 CH4(g) → cod* + 10 H2(g)", "rev-vdW-DF2": 7.52, "r²SCAN+rVV10": 8.51, "optB88-vdW": 7.35, "RPBE": 9.57, "range": "2.22 eV, 27% of their mean size (1.16 eV without RPBE)", "signs": "agree"}, "desorption": {"about": "Whole, by detailed balance with an ideal gas, assuming that every collision sticks with no barrier, on 15 sites a nm². It may react sooner. The adsorbate's atoms vibrate harmonically on a rigid slab, with imaginary modes and those under 50 cm⁻¹ raised to that, which understates the entropy of what is loosely bound.", "°C": [200, 300, 400], "rev-vdW-DF2_zero_point_change_on_adsorbing_eV": 0.01, "free_energy_of_adsorption_at_10_Pa_eV": {"rev-vdW-DF2": [0.56, 0.81, 1.05], "r²SCAN+rVV10": [0.53, 0.78, 1.02], "optB88-vdW": [0.46, 0.7, 0.94]}, "log10_rate_constant_per_s": {"rev-vdW-DF2": [9.9, 10.9, 11.7], "r²SCAN+rVV10": [9.5, 10.7, 11.4], "optB88-vdW": [8.7, 10.0, 10.9], "range": [1.2, 0.9, 0.8]}, "unbound_at_this_structure_or_too_weakly_bound_for_a_rate_in": ["RPBE"]}, "in_rev-vdW-DF2": {"bonded": "no bond to the slab", "bonds_to_the_slab_Å": "none, and the nearest contact is 2.94 Å", "own_bonds_Å": {"C1–C3": 1.34, "C3–C5": 1.5, "C5–C8": 1.54, "C8–C11": 1.5, "C11–C13": 1.35, "C13–C15": 1.51, "C1–C18": 1.5, "C15–C18": 1.54}, "bader_charge_e": -0.05, "bader_charges_e": {"C1": -0.09, "C3": -0.05, "C5": 0.06, "C8": 0.04, "C11": -0.07, "C13": -0.05, "C15": 0.06, "C18": 0.04}, "work_function_eV": {"clean": 4.6, "with_it": 4.04}, "largest_move_of_a_slab_atom_Å": 0.06, "wavenumbers_cm-1": "27 38 41 51 61 82 131 217 230 264 319 345 452 487 642 649 705 719 794 816 832 879 891 961 970 982 990 1001 1064 1075 1140 1173 1186 1219 1253 1262 1298 1304 1338 1346 1387 1389 1401 1407 1436 1473 1634 1642 2875 2884 2912 2917 2956 2958 2976 2991 2995 3015 3025 3031", "poses_and_their_eV_above_it_on_the_structures_mesh": [["no bond to the slab", 0.0], ["C to 1 Cu; C to 1 Al", 0.1], ["C to 1 Al (×2)", 0.17], ["C to 1 Al (×2)", 0.28]], "structure_Å": "C1 0.00 0.00 2.65; H2 0.70 0.43 1.92; C3 -1.04 0.77 3.00; H4 -1.13 1.74 2.49; C5 -2.13 0.48 4.00; H6 -1.73 -0.02 4.89; H7 -2.54 1.44 4.36; C8 -3.30 -0.33 3.41; H9 -4.08 -0.45 4.19; H10 -3.79 0.28 2.62; C11 -2.99 -1.67 2.82; H12 -3.80 -2.06 2.18; C13 -1.91 -2.46 2.96; H14 -1.92 -3.40 2.40; C15 -0.68 -2.23 3.81; H16 -0.23 -3.21 4.02; H17 -0.96 -1.81 4.78; C18 0.40 -1.36 3.14; H19 0.80 -1.92 2.27; H20 1.26 -1.26 3.83"}, "run_times": ["a search for a fragment's poses with the learned potential PET-MAD (92 atoms): 1,157 s on 16 vCPUs (Intel Xeon).", "relaxations with a learned potential, and not DFT (92 atoms): 36 s on one shared H100.", "rev-vdW-DF2 relaxation of a slab, 6 runs (72 to 92 atoms): 53 to 513 s each on 16 vCPUs (AMD EPYC, Intel Xeon).", "rev-vdW-DF2 single point on a slab, with a search for lower electronic states, 3 runs (72 to 92 atoms): 18 to 295 s each on 16 vCPUs (AMD EPYC, Intel Xeon).", "r²SCAN+rVV10 single point on a slab, with a search for lower electronic states, 2 runs (72 to 92 atoms): 322 to 368 s each on 16 vCPUs (Intel Xeon).", "optB88-vdW single point on a slab, with a search for lower electronic states, 2 runs (72 to 92 atoms): 32 to 59 s each on 16 vCPUs (AMD EPYC, Intel Xeon).", "RPBE single point on a slab, with a search for lower electronic states, 2 runs (72 to 92 atoms): 27 to 38 s each on 16 vCPUs (AMD EPYC).", "rev-vdW-DF2 force constants of an adsorbate by finite differences in the DFT code, 4 runs (92 atoms): 420 to 454 s each on 16 vCPUs (AMD EPYC)."]}